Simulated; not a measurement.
{"film": "amorphous In–Ga–Zn oxide (In:Ga:Zn = 2:1:3)", "defect": "one added H", "series": "Added H atoms in amorphous In–Ga–Zn oxide (In:Ga:Zn = 2:1:3), from site to site", "method": "Plane-wave PAW DFT in our DFT code, at the one k-point (¼, ¼, ¼) and at the film's own fixed lattice. r²SCAN found the structures, with the middle of a smooth cutoff at 330 eV in the searches and then at 540 eV. HSE06, DD-PBE0 and HISS are single points at those structures, at 510 eV. DD-PBE0 has 1/ε∞ = 0.26 of exact exchange, by the film's calculated ε∞, and HISS is a double range-separated hybrid. An even number of electrons was relaxed without spin, and then tested for a lower magnetic state in r²SCAN, but in the hybrids only at saddles with a narrow gap. \"HSE06, relaxed\" is no single point, but has each structure converged again in HSE06. At each charge DFT relaxed starting structures about the site, and for a full shell that stayed there a learned potential proposed more. The lowest form at the site was taken, which needn't be the lowest in the cell. Where hops were searched, it then settled, step by step, into any lower minimum that it reaches with its electrons kept, either over less than 0.2 eV or, if that minimum is no hop away, by a way no higher than its lowest hop. Values are for the settled form unless they say otherwise. H was searched throughout one sphere, of radius 3.5 Å about an O, so its forms lie at different places. At +1 it's a hydroxyl. At −1 it was searched as H⁻ on metal, and separately as a hydroxyl beside two electrons that metals trap within 4.2 Å of the H, and a level takes the lower of those in each method unless it says otherwise. That second search mostly began by drawing two metals together as the O between them made way. It had no learned potential, hops or settling, so how fast its form arises is unknown, and charge 0 wasn't started from it. A formation energy has the Fermi level at the conduction edge, counts O from ½O₂ and H from ½H₂ at rest, and has Kumagai and Oba's correction for a charge's images. A level (q/q′) is the Fermi level at which those charges tie. Levels are counted from the same method's conduction edge in the perfect cell, with its atoms at rest, so a negative one is in the gap and a positive one in the band. That edge is at Γ, from a 2×2×2 mesh. Electrons that spread over more than a quarter of the atoms are the band's, and give no value. Atoms' shares and charges, lengths and harmonic wavenumbers are r²SCAN's. A free energy adds the ideal gas and three modes for each atom that comes or goes, and no other change in the film's vibrations or edges. To see whether the glass itself had relaxed, each full shell's form was undone, with any missing O put back in the best of up to 25 holes. A form one hop away wasn't, and may include such a gain. It's the end of one of the lowest few hops, and others may end lower. In, Ga and Zn count as bonded to O within 2.65, 2.35 and 2.5 Å, and to H within 2.45, 2.2 and 2.25. A bond to O is broken or made if it passes that by 0.15 Å on both sides. Coordinates are in Å from the O, the vacant site, the H or the middle of two H.", "film's_making": "The film is modelled by 7 cubic, periodic and stoichiometric cells of 162 atoms, with no surface and no hydrogen of their own. A learned potential cooled each from a melt, at 10 K/ps from 1,900 to 700 K, at no pressure. 3 more of this film's cells were dropped for beginning to crystallise. r²SCAN relaxed the cells to zero pressure, though a cube keeps a shear stress of about 1 GPa, and aged them: it put a vacancy (neutral, and +2) or a proton at each O, or a hydride beside each metal atom, relaxed, undid that and relaxed again, and kept any form that was over 0.04 eV lower with no O–O or metal–metal bond. A wider search can still find lower ones. A sputtered or ALD film isn't made so, and its structure may differ.", "known_errors": "At 34 sites r²SCAN's search was repeated with twice the effort and another seed. Of their 60 forms, 49 kept their energy within 0.05 eV. Seven came out lower, by up to 0.4 eV (about 30% of r²SCAN's gap), and four higher, by up to 0.75. Forms in five compositions were relaxed again in cells eight times as large, in r²SCAN at the lower cutoff and with no new search. Some bare vacancies then gave their electrons to the band, and fell by 0.4 to 1.5 eV (30% of r²SCAN's gap or more), so the small cell can hold forms that a film wouldn't. They were all three neutral ones whose filled level lay within 0.3 eV of the conduction edge, three of 13 from there to 0.7, and seven of nine at +1 within 0.6, but none of 13 deeper forms. With electrons kept at the defect, 39 levels moved by 0.05 eV (root mean square; 4% of that gap), and 81 formation energies by 0.06, but 20 others, in which more than five atoms move over 0.5 Å, by 0.18 (15%). At the same structures, 16 r²SCAN levels differed in VASP by 0.04 eV, and 40 formation energies by 0.07 (root mean squares; 3 and 5% of the gap). From each method's conduction edge, 29 levels lay on average 0.57 eV higher in r²SCAN than in the RPA with G₀W₀'s edge, and 0.40 higher in HSE06 (19 and 14% of G₀W₀'s gap). DD-PBE0's and HISS's differed from the RPA's by 2 and 5% of it (root mean squares), though their gaps are 17% wider. Those tests were made before the hydroxyl was searched at −1. With about twice the starts its energy stayed within 0.05 eV at 17 of 24 sites, fell at six, by up to 0.3 eV (about 25% of r²SCAN's gap), and rose at one, by 0.4. A site then also starts from the whole cell's other minima, which lowered about one in eight, by a median of 0.3 eV and up to 1.2. Others may be missed by as much. In cells eight times as large, 20 forms with two electrons trapped beside one H were relaxed again too. Five of the nine whose filled level lay over r²SCAN's conduction edge or within 0.3 eV of it gave them to the band, but none of 11 deeper ones. With their electrons kept, their levels moved by 0.05 eV (root mean square; 3% of r²SCAN's gap). With the hydroxyl, 13 r²SCAN levels differed in VASP by 0.02 eV (2% of the gap), and 11 lay on average 0.57 eV over the RPA's, HSE06's 0.36 over, DD-PBE0's 0.04 under and HISS's 0.06 over (19, 12, 1 and 2% of G₀W₀'s gap). The correction for images puts its whole charge at the H, which by a model of two point charges lowers its level by about 0.02 eV.", "lab_check": "We found no measured thermodynamic level or formation energy of this defect in an amorphous film, so those and their trends with composition are unchecked. r²SCAN and HSE06 make H a shallow donor in crystalline ZnO, In₂O₃ and β-Ga₂O₃, as H or muonium is observed to be, while DD-PBE0 and HISS put its (+1/−1) level 0.3 eV under β-Ga₂O₃'s conduction edge. In dense amorphous InGaZnO₄ each method makes the lowest H⁺ stabler than the lowest H⁻ up to the conduction edge, in all eight cells, and in HSE06 no neutral atom was stable at any of 58 sites, as measured carriers and muons imply. A hydroxyl beside two trapped electrons, which was searched after that check, is stabler than the cell's lowest H⁺ at the edge in one of them in DD-PBE0 and HISS, and in none in r²SCAN or HSE06. With no bar set, H⁻'s filled level there (at the 50 or so sites where it stood out from the valence band) was on average 27% shallower in HSE06 than a measured state that grows with H but may be OH's, and 3 to 6% deeper in HISS and DD-PBE0. Five of hydrogen's harmonic wavenumbers in crystalline ZnO and In₂O₃ were 5.3% from measured ones in r²SCAN (root mean square, with the stretches' anharmonicity taken out), which just misses our bar of 5%. HSE06's gap of amorphous InGaZnO₄ is 21% under measured ones, and DD-PBE0's and HISS's are 8 to 9% over.", "cell": {"atoms": "In24 Ga12 Zn36 O90", "side_Å": 12.56, "film's_density_g/cm³": 6.06}, "site": "cell 6, site 119, an O that was chosen at random, apart from its cell's others", "cell's_gap_eV": {"r²SCAN": 1.0, "HSE06": 2.11, "DD-PBE0": 2.89, "HISS": 3.0, "HSE06, relaxed": 2.18}, "calculated_static_permittivity_in_the_correction": 14.4, "charges": [{"charge": "+1", "starting_structures": "54, of which 10 went to another place or bonding", "hydrogen_is": "a hydroxyl", "hydrogen": [{"nearest_O_Å": 1.037, "next_O_Å": 1.49, "between_those_O_Å": 2.52, "nearest_O's_metals": "Zn at 2.06 Å (4 O), In at 2.08 Å (5 O), Zn at 2.14 Å (5 O)", "Bader_charge_e": 0.62}], "from_the_chosen_site_Å": 3.06, "film's_change": {"furthest_move": "O by 0.94 Å", "move_over_0.5_Å": "1 O", "bonds_broken": "1 In–O and 1 Ga–O"}, "atoms_within_3.5_Å_xyz": "H 0.00 0.00 0.00; O -0.11 -0.67 -0.79; O 0.37 1.01 1.03; In 1.94 -0.74 -1.12; Zn -0.87 -2.27 0.27; Zn -1.36 1.95 0.87; Zn -2.13 -0.28 -1.39; Zn 0.27 0.00 2.69; O -1.97 1.68 -1.05; Zn -0.29 1.86 -2.09; O -0.79 -1.65 2.14; Zn 2.22 1.53 1.15; O 1.68 1.22 -2.18; O -2.64 -1.53 0.03; O 1.89 -2.41 0.61; O 3.36 0.10 0.26", "H's_wavenumbers_cm⁻¹": [2371, 1340, 1140], "formation_energy_eV": {"r²SCAN": -0.79, "HSE06": -0.69, "DD-PBE0": -0.36, "HISS": -0.42, "HSE06, relaxed": -0.66}, "of_which_the_images'_correction_in_r²SCAN_eV": 0.1, "to_add_for_a_free_energy_eV": {"for its H, against 0.05 bar of H₂": {"100 °C": 0.42, "250 °C": 0.55}}}, {"charge": "0", "searched_without": "any start from the hydroxyl beside trapped electrons, which with one electron may be a form too, and the lowest", "starting_structures": "2, of which 1 gave electrons to the conduction band", "hydrogen_is": "H on metal", "hydrogen": [{"nearest_O_Å": 2.511, "its_metals": "Zn at 1.69 Å (4 O), Zn at 1.70 Å (3 O)", "Bader_charge_e": -0.32}], "from_the_chosen_site_Å": 3.01, "film's_change": {"furthest_move": "O by 1.26 Å", "move_over_0.5_Å": "4 O, 2 Zn and 1 In", "bonds_broken": "3 In–O and 4 Zn–O", "bonds_made": "2 In–O, 1 Ga–O and 1 Zn–O"}, "formation_energy_eV": {"r²SCAN": 2.11, "HSE06": 2.72, "DD-PBE0": 2.76, "HISS": 3.01, "HSE06, relaxed": 2.66}}, {"charge": "−1", "searched_as": "H⁻ on metal", "starting_structures": "45, of which 7 went to another place or bonding and 11 gave electrons to the conduction band", "hydrogen_is": "H on metal", "hydrogen": [{"nearest_O_Å": 2.542, "its_metals": "Zn at 1.66 Å (3 O), Zn at 1.69 Å (4 O)", "Bader_charge_e": -0.45}], "from_the_chosen_site_Å": 3.04, "film's_change": {"furthest_move": "O by 1.29 Å", "move_over_0.5_Å": "3 O, 2 Zn and 1 In", "bonds_broken": "3 In–O and 4 Zn–O", "bonds_made": "2 In–O, 1 Ga–O and 1 Zn–O"}, "atoms_within_3.5_Å_xyz": "H 0.00 0.00 0.00; Zn -1.56 0.00 0.58; Zn 0.49 1.29 -0.97; O 1.63 -0.16 -1.94; Zn 1.73 -1.83 -0.48; Zn 0.46 -1.01 2.42; O 1.68 2.18 0.45; O 0.73 -2.46 1.13; O -1.50 1.81 -1.58; O -2.39 -1.65 -0.17; O -1.44 -0.70 2.46; O 0.07 -2.51 -1.54; O -1.75 1.83 1.51; O 0.98 0.84 2.71; Zn 0.15 2.54 1.67; O 2.97 -0.89 0.86; In 0.09 -0.98 -3.23; In -1.03 -3.27 0.39; In 2.85 1.00 1.73", "H's_wavenumbers_cm⁻¹": [1601, 1080, 563], "highest_filled_Kohn–Sham_level_with_over_8%_on_H,_where_near_or_over_the_valence_edge_eV": {"r²SCAN": -0.91, "HSE06": -1.92, "DD-PBE0": -2.7, "HISS": -2.76, "HSE06, relaxed": -1.95}, "formation_energy_eV": {"r²SCAN": 1.12, "HSE06": 1.02, "DD-PBE0": 0.67, "HISS": 0.63, "HSE06, relaxed": 1.0}, "of_which_the_images'_correction_in_r²SCAN_eV": 0.09}, {"charge": "−1", "searched_as": "a hydroxyl beside two trapped electrons", "starting_structures": "99, of which 69 gave electrons to the conduction band and 10 went to another place or bonding", "hydrogen_is": "a hydroxyl", "hydrogen": [{"nearest_O_Å": 0.985, "next_O_Å": 1.61, "between_those_O_Å": 2.57, "nearest_O's_metals": "Zn at 2.05 Å (5 O), Zn at 2.06 Å (5 O), In at 2.21 Å (6 O)", "Bader_charge_e": 0.6}], "trapped_electrons": {"of_the_highest_filled_level": "Zn with 3 O has 18% (and gains 0.43 e), In with 4 O has 17% (and gains 0.65 e)", "closest_of_those_metals": "Zn–In at 2.49 Å, against 2.90 in the perfect film"}, "from_the_chosen_site_Å": 3.43, "film's_change": {"furthest_move": "O by 2.60 Å", "move_over_0.5_Å": "2 O and 1 Zn", "bonds_broken": "3 Zn–O", "bonds_made": "4 Zn–O"}, "atoms_within_3.5_Å_xyz": "H 0.00 0.00 0.00; O -0.72 0.60 -0.30; O 0.80 -1.18 0.76; In -1.00 -0.84 1.92; In 0.69 -1.89 -1.40; O -0.07 1.13 2.25; Zn -0.10 1.52 -2.02; Zn 1.85 0.75 1.64; O 1.46 0.08 -2.15; Zn -1.20 2.17 0.94; O -1.42 -1.91 -1.31; In -2.68 -0.16 -0.98; O -2.90 -0.37 1.18; O -1.03 3.00 -1.02; O -1.72 0.63 -2.88", "H's_wavenumbers_cm⁻¹": [3195, 1128, 936], "trapped_electrons'_Kohn–Sham_level_eV": {"r²SCAN": -0.49, "HSE06": -1.15, "DD-PBE0": -1.89, "HISS": -1.74, "HSE06, relaxed": -1.2}, "formation_energy_eV": {"r²SCAN": 1.46, "HSE06": 1.25, "DD-PBE0": 0.91, "HISS": 0.94, "HSE06, relaxed": 1.22}, "of_which_the_images'_correction_in_r²SCAN_eV": 0.1, "relaxed_at_+1,_in_r²SCAN_at_the_lower_cutoff": {"over_the_form_given_at_+1_eV": 0.15, "film's_furthest_atom_from_its_first_place_Å": 0.86}}], "level_(+1/−1)_from_the_conduction_edge_eV": {"r²SCAN": 0.95, "HSE06": 0.86, "DD-PBE0": 0.52, "HISS": 0.53, "HSE06, relaxed": 0.83}, "that_level_with_each_form_at_−1_eV": {"searched as H⁻ on metal": {"r²SCAN": 0.95, "HSE06": 0.86, "DD-PBE0": 0.52, "HISS": 0.53, "HSE06, relaxed": 0.83}, "searched as a hydroxyl beside two trapped electrons": {"r²SCAN": 1.13, "HSE06": 0.97, "DD-PBE0": 0.63, "HISS": 0.68, "HSE06, relaxed": 0.94}}, "stable_charge_at_the_conduction_edge,_before_any_hop": {"r²SCAN": "+1", "HSE06": "+1", "DD-PBE0": "+1", "HISS": "+1", "HSE06, relaxed": "+1"}, "those_methods_agree_on_it": true, "notes": ["At charge 0, the program warns of unconfirmed_state in HSE06, DD-PBE0, HISS and relaxed HSE06.", "In the first form at −1, the film doesn't go back once the defect is undone, but in r²SCAN stays 0.18 eV over where it began."], "note_on_the_runs": "A run of rough relaxations has up to four, with the time of all and the steps of the longest.", "run_times": ["rough r²SCAN relaxations of a search, in our DFT code, 30 runs (162 to 163 atoms): 36 to 476 s each on 8 vCPUs (AMD EPYC, Intel Xeon).", "relaxations with a learned potential, and not DFT, 2 runs (163 atoms): 6 to 11 s each on one shared H100.", "r²SCAN relaxation and single point, in our DFT code, 6 runs (162 to 163 atoms): 141 to 854 s each on 8 vCPUs (AMD EPYC, Intel Xeon).", "single points in HSE06, DD-PBE0, HISS, with the search for lower states, in our DFT code (163 atoms): 728 s on 16 vCPUs (AMD EPYC).", "HSE06 relaxation and single point, in our DFT code, 4 runs (163 atoms): 22 to 82 s each on one H100.", "r²SCAN force constants by finite differences, in our DFT code, 3 runs (163 atoms): 355 to 643 s each on 8 vCPUs (AMD EPYC, Intel Xeon).", "rough r²SCAN relaxations of a search, in our DFT code, 29 runs (162 to 163 atoms): 146 to 3,105 s each on 4 vCPUs (AMD EPYC, Intel Xeon).", "single points in HSE06, DD-PBE0, HISS, with the search for lower states, in our DFT code, 3 runs (163 atoms): 40 to 186 s each on one H100.", "the molecule H₂ in each method, in our DFT code (2 atoms): 46 s on one H200.", "single points in HSE06, DD-PBE0, HISS, with the search for lower states, in our DFT code (162 atoms): 43 s on one H200.", "HSE06 relaxation and single point, in our DFT code (162 atoms): 19 s on one H200.", "single points in r²SCAN, HSE06, DD-PBE0, HISS, with the search for lower states, in our DFT code (162 atoms): 98 s on one H200.", "single points in HSE06, with the search for lower states, in our DFT code (162 atoms): 36 s on one H200."]}